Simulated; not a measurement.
{"formula": "Ag4ZrSe4", "space_group": "I-42m", "property": "effective masses", "method": {"name": "r²SCAN+rVV10 without spin–orbit coupling or phonons, as the bare bands' conductivity masses, averaged over each edge's carriers at 300 K", "program": "The DFT code and BoltzTraP2 26.3.1", "known_error": "In our tests against HSE06 with spin–orbit coupling, r²SCAN's mean masses were 8% off for the electrons of 12 semiconductors and 13% off for the holes of nine, which were mostly too light."}, "notes": ["A carrier's mass is the harmonic mean over directions.", "The distance to the next band is the least at one k-point, among the states within 0.1 eV of the edge.", "Coordinates of k are in the reciprocal axes of the conventional cell.", "The remaining notes are on the crystal's structure and ground state.", "r²SCAN+rVV10 puts Cu's and Ag's filled d levels too high, so such a compound's gap is typically 0.6 to 1.1 eV too narrow, and can close."], "values": {"electron_mass_mₑ": 0.35, "electron_masses_by_direction_mₑ": {"in the ab plane": 0.33, "along c": 0.42}, "electron_density_of_states_mass_mₑ": 0.34, "effective_density_of_conduction_states_at_300_K_per_cm3": 5e+18, "conduction_bottom_at": "Γ", "distance_to_the_next_conduction_band_eV": 1.21, "hole_mass_mₑ": 1.6, "hole_masses_by_direction_mₑ": {"in the ab plane": 1.1, "along c": 9.0}, "hole_density_of_states_mass_mₑ": 4.1, "effective_density_of_valence_states_at_300_K_per_cm3": 2.1e+20, "valence_top_at": "near k = (0.45, 0.45, 0)", "distance_to_the_next_valence_band_eV": 0.02}, "structure": {"cell": {"a": 6.235, "c": 11.824}, "sites": [["Ag", "4c", 0, 0.5, 0], ["Ag", "4e", 0, 0, 0.2642], ["Zr", "2a", 0, 0, 0], ["Se", "8i", 0.2375, 0.2375, 0.1251]], "relaxed_in": "r²SCAN+rVV10", "starting_structure": "a calculated one from the Alexandria database"}, "ground_state": {"method": "r²SCAN+rVV10", "program": "dft", "energy_above_hull_meV_per_atom": 80, "magnetic_order": "none"}, "run_times": {"this_property": ["r²SCAN+rVV10 single point with band energies (9 atoms, 36 k-points, bands at 30 k-points): 13 s on 4 vCPUs (AMD EPYC).", "r²SCAN+rVV10 single point with band energies, 5 runs (9 atoms, 36 k-points): from 15 s (bands at 122 k-points) to 23 s (bands at 320 k-points) on 16 vCPUs (AMD EPYC), summing to 92 s.", "BoltzTraP2, band interpolation and Boltzmann transport (9 atoms, 4 bands, 532 irreducible k-points): 25 s on 4 vCPUs (AMD EPYC).", "Together these used 27 vCPU-minutes."]}}